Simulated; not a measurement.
{"formula": "TlPbNpCl6", "space_group": "P-31c", "property": "refractive index and optical absorption", "method": {"name": "r²SCAN+rVV10 by independent particles, moved to HSE06's gap, without excitons, local fields, phonons or spin–orbit coupling", "program": "dft", "known_error": "We have no test on magnets, and in our tests on 54 other crystals with direct gaps over 1.2 eV, it missed the refractive index measured below the gap by 3% on average."}, "notes": ["Spin–orbit coupling, which is left out, splits a partly filled f shell, and may change the gap and this spectrum markedly.", "The onsets share the error of HSE06's gap. We have no test on such magnets, and in our tests on four magnetic dioxides of actinides HSE06 missed the measured gap by 0.3 eV on average.", "The remaining notes are on the crystal's structure and ground state.", "A partly filled 5f shell has several states in r²SCAN, and a calculation can end in one that is up to 0.1 eV per atom above the lowest, with another gap and another ranking of the magnetic orders.", "The ground state's moments on neptunium are the spins alone, without the orbital moments that spin–orbit coupling brings. The real moments on neptunium, and their order, may be quite different, or they may vanish.", "r²SCAN puts the filled 5f levels of neptunium too high and the empty ones too low, so the real gap may be much wider than r²SCAN's, as it was by 1.5 to 2 eV in our tests of three dioxides.", "With spin–orbit coupling a gap in r²SCAN+rVV10 is usually too narrow, so it needn't be nearer the real one than the gap without.", "r²SCAN+rVV10 can choose the wrong magnetic order, or give one to a crystal that really has none."], "caution": "Some of these results are doubtful; see the notes after them.", "values": {"refractive_index_at_long_wavelengths": 1.8, "electronic_permittivity": 3.26, "refractive_index_at_589_nm": 1.84, "refractive_index_at_589_nm_by_polarisation": {"across c": 1.86, "along c": 1.8}, "birefringence_at_long_wavelengths": 0.066, "birefringence_at_589_nm": 0.074, "abbe_number": 32, "onset_of_direct_absorption_at_1_per_μm_eV": 4.49, "onset_above_band_gap_eV": 0.81, "onset_of_direct_absorption_at_10_per_μm_eV": 5.02, "direct_absorption_at_589_nm_per_μm": 0, "efficiency_of_an_ideal_solar_cell_0.5_μm_thick_by_direct_absorption_percent": 0.1}, "structure": {"cell": {"a": 7.432, "c": 12.584}, "sites": [["Tl", "2b", 0, 0, 0], ["Pb", "2c", "1/3", "2/3", 0.25], ["Np", "2d", "2/3", "1/3", 0.25], ["Cl", "12i", 0.014, 0.3732, 0.6284]], "relaxed_in": "r²SCAN+rVV10", "starting_structure": "a calculated one from the Alexandria database"}, "ground_state": {"method": "r²SCAN+rVV10", "program": "dft", "energy_above_hull_meV_per_atom": 90, "magnetic_order": "ferromagnetic", "kind_of_order_is_decided_in_this_method": false}, "notes_on_the_results": {"notes": ["Every transition is moved up by 1.78 eV, which makes the least direct gap 3.70 eV, as in HSE06. The band gap in HSE06 is 3.68 eV, and without phonons nothing is absorbed between the two.", "The transition across r²SCAN+rVV10's least direct gap, at M, is forbidden or nearly so: its Kane energy 2|p|²/m is under 0.01 eV. No transition at that point up to 3.0 eV higher has a mean Kane energy of 1 eV.", "Direct absorption that is under 1 per μm, but can still matter in a thick piece, begins at the least direct gap of 3.70 eV.", "Some polarisation reaches 1 per μm at 4.46 eV, and at 4.60 eV all of them do, a spread of 0.14 eV. By axis, it is first reached at 4.49 eV across c and 4.50 eV along c.", "Up to 11 eV, the mean ε₂, smoothed by 0.1 eV, has peaks of 1.1 at 5.2 eV, 5.1 at 7.1 eV and 7.3 at 8.2 eV.", "In a magnet one shift for all transitions is crude, and those within an ion's own shell, which colour many such crystals, are missing. Its magnetic order, with its orbitals, has less symmetry than the given structure, and so adds to any difference between polarisations. Domains, or warmth, would average that part out. With Tl, Pb and Np, spin–orbit coupling could lower the edge by anything from almost nothing to about 1.2 eV, and no value from this spectrum is corrected for that. If p, d or f levels of Tl, Pb and Np form a band edge, spin–orbit coupling mixes them, which can brighten a weak or forbidden transition, though not one that parity forbids, and can shrink the spread between polarisations. r²SCAN+rVV10 misplaces the f levels of Np, so the transitions from or to them are unreliable.", "The order of its spins splits polarisations that the given structure makes alike, so the spread of the onsets is unsure, and the birefringence may owe something to that order.", "The remaining notes are on the crystal's structure and ground state.", "The magnetic order is undecided, since the lowest states are too close to rank with confidence.", "A distortion to a lower symmetry strains the crystal by up to 0.8% and shifts atoms by up to 0.04 Å, which is averaged out in the structure that is given."]}, "run_times": {"this_property": ["HSE06 single point with band energies, 2 runs (18 atoms, 18 k-points, bands at 6 k-points, spin-polarised): 6.8 to 54 min each on 32 vCPUs (Intel Xeon).", "PBEsol+U single point, 2 runs (18 atoms, 4 k-points, spin-polarised): 31 s to 7.0 min each on 4 vCPUs (Intel Xeon).", "PBEsol+U search for the lowest filling of the orbitals (18 atoms, 4 k-points, spin-polarised, light settings): 7.9 min on 4 vCPUs (Intel Xeon).", "r²SCAN+rVV10 single point with independent-particle optics, 2 runs (18 atoms, 75 k-points, spin-polarised): 5.0 min (1 k-point for the optics, 60 empty bands) and 40 min (128 empty bands, k·p interpolation between the k-points) on 16 vCPUs (Intel Xeon).", "Together these used 45 vCPU-hours."]}}